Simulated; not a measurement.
{"formula": "RbZn(HSeO3)2Br", "space_group": "P2/c", "property": "infrared spectrum", "method": {"name": "r²SCAN, from the harmonic vibrations at Γ and the Born charges", "program": "dft", "known_error": "In our tests of r²SCAN on 200 measured infrared and Raman lines of 41 crystals, half of the frequencies were within 1.6% and nine in ten within 7%, soft ones worst, but no intensity was compared with a measurement."}, "notes": ["By symmetry, the optical modes are 18Ag + 21Bg, seen in Raman spectra alone; and 17Au + 19Bu, seen in infrared spectra alone.", "Only a few kinds of bond are examined in naming a mode's motion, so it may also stretch others.", "The lines are at their harmonic, transverse frequencies. Stability away from Γ wasn't calculated. Intensities are areas, averaged over directions and for a mole of the formula as it's written. A relative one has the largest as 100, and is null where symmetry forbids the line. Brackets give the direction of the field that is absorbed. Only the main shares of the kinetic energy are given.", "Harmonic stretches of bonds to H lie several per cent above the real ones.", "The remaining notes are on the crystal's structure and ground state.", "The gap in r²SCAN is typically 20 to 30% too narrow, by our tests."], "values": {"infrared_active_lines": 36, "strongest_line_cm-1": 3137, "its_intensity_km_per_mol": 3882, "total_intensity_km_per_mol": 9045, "highest_polar_longitudinal_frequency_cm-1": 3188, "lines": [{"frequency_cm-1": 52, "symmetry": "Bg", "relative_intensity": null, "raman_active": true, "kinetic_energy": "Br 54%, Rb 34%"}, {"frequency_cm-1": 58, "symmetry": "Bu (⊥ b)", "relative_intensity": 0, "raman_active": false, "kinetic_energy": "Rb 42%, Br 39%"}, {"frequency_cm-1": 58, "symmetry": "Ag", "relative_intensity": null, "raman_active": true, "kinetic_energy": "Br 27%, Zn 26%, Rb 21%"}, {"frequency_cm-1": 59, "symmetry": "Au (∥ b)", "relative_intensity": 0, "raman_active": false, "kinetic_energy": "Se 63%, O 33%", "motion": "shifts HSeO₃ groups"}, {"frequency_cm-1": 59, "symmetry": "Bg", "relative_intensity": null, "raman_active": true, "kinetic_energy": "Rb 76%"}, {"frequency_cm-1": 66, "symmetry": "Bg", "relative_intensity": null, "raman_active": true, "kinetic_energy": "Br 81%"}, {"frequency_cm-1": 68, "symmetry": "Bu (⊥ b)", "relative_intensity": 0, "raman_active": false, "kinetic_energy": "Rb 29%, Br 29%, Se 24%"}, {"frequency_cm-1": 70, "symmetry": "Bu (⊥ b)", "relative_intensity": 0, "raman_active": false, "kinetic_energy": "Se 29%, O 28%, Br 28%"}, {"frequency_cm-1": 80, "symmetry": "Ag", "relative_intensity": null, "raman_active": true, "kinetic_energy": "Rb 70%"}, {"frequency_cm-1": 81, "symmetry": "Bg", "relative_intensity": null, "raman_active": true, "kinetic_energy": "O 40%, Se 26%, Zn 21%"}, {"frequency_cm-1": 83, "symmetry": "Bu (⊥ b)", "relative_intensity": 0, "raman_active": false, "kinetic_energy": "Br 41%, Se 26%"}, {"frequency_cm-1": 85, "symmetry": "Au (∥ b)", "relative_intensity": 0, "raman_active": false, "kinetic_energy": "Rb 75%"}, {"frequency_cm-1": 92, "symmetry": "Bg", "relative_intensity": null, "raman_active": true, "kinetic_energy": "Rb 56%, Br 33%"}, {"frequency_cm-1": 96, "symmetry": "Bu (⊥ b)", "relative_intensity": 0, "raman_active": false, "kinetic_energy": "Rb 67%, Br 27%"}, {"frequency_cm-1": 96, "symmetry": "Ag", "relative_intensity": null, "raman_active": true, "kinetic_energy": "Se 57%, O 40%", "motion": "shifts HSeO₃ groups"}, {"frequency_cm-1": 102, "symmetry": "Bg", "relative_intensity": null, "raman_active": true, "kinetic_energy": "Se 53%, O 21%, Rb 17%", "motion": "shifts HSeO₃ groups"}, {"frequency_cm-1": 102, "symmetry": "Ag", "relative_intensity": null, "raman_active": true, "kinetic_energy": "Se 48%, O 33%, Br 15%", "motion": "shifts HSeO₃ groups"}, {"frequency_cm-1": 109, "symmetry": "Au (∥ b)", "relative_intensity": 0, "raman_active": false, "kinetic_energy": "O 44%, Se 28%"}, {"frequency_cm-1": 121, "symmetry": "Bg", "relative_intensity": null, "raman_active": true, "kinetic_energy": "Se 51%, O 32%", "motion": "shifts HSeO₃ groups"}, {"frequency_cm-1": 128, "symmetry": "Bu (⊥ b)", "relative_intensity": 0, "raman_active": false, "kinetic_energy": "Zn 45%, O 43%"}, {"frequency_cm-1": 132, "symmetry": "Ag", "relative_intensity": null, "raman_active": true, "kinetic_energy": "Se 57%, O 32%", "motion": "shifts HSeO₃ groups"}, {"frequency_cm-1": 138, "symmetry": "Bg", "relative_intensity": null, "raman_active": true, "kinetic_energy": "O 45%, Zn 36%, Se 17%"}, {"frequency_cm-1": 139, "symmetry": "Au (∥ b)", "relative_intensity": 0, "raman_active": false, "kinetic_energy": "Se 36%, O 36%, Br 20%"}, {"frequency_cm-1": 144, "symmetry": "Bu (⊥ b)", "relative_intensity": 3, "raman_active": false, "kinetic_energy": "O 73%, Se 22%", "motion": "turns HSeO₃ groups"}, {"frequency_cm-1": 151, "symmetry": "Ag", "relative_intensity": null, "raman_active": true, "kinetic_energy": "O 79%", "motion": "turns HSeO₃ groups"}, {"frequency_cm-1": 161, "symmetry": "Au (∥ b)", "relative_intensity": 0, "raman_active": false, "kinetic_energy": "O 67%, Se 31%", "motion": "turns HSeO₃ groups"}, {"frequency_cm-1": 172, "symmetry": "Bg", "relative_intensity": null, "raman_active": true, "kinetic_energy": "Se 40%, O 31%, Zn 25%"}, {"frequency_cm-1": 180, "symmetry": "Au (∥ b)", "relative_intensity": 2, "raman_active": false, "kinetic_energy": "O 47%, Br 26%, Zn 16%"}, {"frequency_cm-1": 183, "symmetry": "Bg", "relative_intensity": null, "raman_active": true, "kinetic_energy": "O 46%, Zn 35%, Se 15%"}, {"frequency_cm-1": 186, "symmetry": "Ag", "relative_intensity": null, "raman_active": true, "kinetic_energy": "Zn 50%, Br 42%"}, {"frequency_cm-1": 186, "symmetry": "Au (∥ b)", "relative_intensity": 0, "raman_active": false, "kinetic_energy": "Zn 43%, O 30%, Br 16%"}, {"frequency_cm-1": 196, "symmetry": "Bu (⊥ b)", "relative_intensity": 6, "raman_active": false, "kinetic_energy": "Zn 58%, O 30%"}, {"frequency_cm-1": 205, "symmetry": "Ag", "relative_intensity": null, "raman_active": true, "kinetic_energy": "O 71%, Se 25%", "motion": "turns HSeO₃ groups"}, {"frequency_cm-1": 208, "symmetry": "Bu (⊥ b)", "relative_intensity": 0, "raman_active": false, "kinetic_energy": "O 46%, Zn 40%"}, {"frequency_cm-1": 229, "symmetry": "Bg", "relative_intensity": null, "raman_active": true, "kinetic_energy": "O 64%, Zn 28%"}, {"frequency_cm-1": 245, "symmetry": "Bu (⊥ b)", "relative_intensity": 5, "raman_active": false, "kinetic_energy": "O 78%", "motion": "turns HSeO₃ groups"}, {"frequency_cm-1": 252, "symmetry": "Au (∥ b)", "relative_intensity": 0, "raman_active": false, "kinetic_energy": "O 89%", "motion": "turns HSeO₃ groups"}, {"frequency_cm-1": 259, "symmetry": "Bg", "relative_intensity": null, "raman_active": true, "kinetic_energy": "O 85%", "motion": "turns HSeO₃ groups"}, {"frequency_cm-1": 263, "symmetry": "Ag", "relative_intensity": null, "raman_active": true, "kinetic_energy": "O 88%", "motion": "turns HSeO₃ groups"}, {"frequency_cm-1": 341, "symmetry": "Au (∥ b)", "relative_intensity": 0, "raman_active": false, "kinetic_energy": "O 92%", "motion": "bends HSeO₃ groups"}, {"frequency_cm-1": 341, "symmetry": "Bu (⊥ b)", "relative_intensity": 0, "raman_active": false, "kinetic_energy": "O 90%", "motion": "bends HSeO₃ groups"}, {"frequency_cm-1": 344, "symmetry": "Ag", "relative_intensity": null, "raman_active": true, "kinetic_energy": "O 88%", "motion": "bends HSeO₃ groups"}, {"frequency_cm-1": 350, "symmetry": "Bg", "relative_intensity": null, "raman_active": true, "kinetic_energy": "O 85%", "motion": "bends HSeO₃ groups"}, {"frequency_cm-1": 385, "symmetry": "Ag", "relative_intensity": null, "raman_active": true, "kinetic_energy": "O 92%", "motion": "bends HSeO₃ groups"}, {"frequency_cm-1": 399, "symmetry": "Bg", "relative_intensity": null, "raman_active": true, "kinetic_energy": "O 87%", "motion": "bends HSeO₃ groups"}, {"frequency_cm-1": 428, "symmetry": "Bu (⊥ b)", "relative_intensity": 1, "raman_active": false, "kinetic_energy": "O 89%", "motion": "bends HSeO₃ groups"}, {"frequency_cm-1": 428, "symmetry": "Au (∥ b)", "relative_intensity": 3, "raman_active": false, "kinetic_energy": "O 87%", "motion": "bends HSeO₃ groups"}, {"frequency_cm-1": 447, "symmetry": "Au (∥ b)", "relative_intensity": 0, "raman_active": false, "kinetic_energy": "O 85%", "motion": "bends HSeO₃ groups"}, {"frequency_cm-1": 460, "symmetry": "Bu (⊥ b)", "relative_intensity": 10, "raman_active": false, "kinetic_energy": "O 77%", "motion": "bends HSeO₃ groups"}, {"frequency_cm-1": 472, "symmetry": "Ag", "relative_intensity": null, "raman_active": true, "kinetic_energy": "O 85%", "motion": "bends HSeO₃ groups"}, {"frequency_cm-1": 472, "symmetry": "Bg", "relative_intensity": null, "raman_active": true, "kinetic_energy": "O 80%", "motion": "bends HSeO₃ groups"}, {"frequency_cm-1": 638, "symmetry": "Bu (⊥ b)", "relative_intensity": 11, "raman_active": false, "kinetic_energy": "O 81%, Se 17%", "motion": "stretches Se–O"}, {"frequency_cm-1": 640, "symmetry": "Bg", "relative_intensity": null, "raman_active": true, "kinetic_energy": "O 79%, Se 19%", "motion": "stretches Se–O"}, {"frequency_cm-1": 644, "symmetry": "Au (∥ b)", "relative_intensity": 4, "raman_active": false, "kinetic_energy": "O 81%, Se 17%", "motion": "stretches Se–O"}, {"frequency_cm-1": 650, "symmetry": "Ag", "relative_intensity": null, "raman_active": true, "kinetic_energy": "O 80%, Se 19%", "motion": "stretches Se–O"}, {"frequency_cm-1": 702, "symmetry": "Ag", "relative_intensity": null, "raman_active": true, "kinetic_energy": "O 77%, Se 20%", "motion": "stretches Se–O antisymmetrically"}, {"frequency_cm-1": 712, "symmetry": "Bu (⊥ b)", "relative_intensity": 31, "raman_active": false, "kinetic_energy": "O 78%, Se 19%", "motion": "stretches Se–O antisymmetrically"}, {"frequency_cm-1": 733, "symmetry": "Bg", "relative_intensity": null, "raman_active": true, "kinetic_energy": "O 59%, H 27%", "motion": "stretches Se–O antisymmetrically"}, {"frequency_cm-1": 755, "symmetry": "Au (∥ b)", "relative_intensity": 3, "raman_active": false, "kinetic_energy": "O 46%, H 44%"}, {"frequency_cm-1": 760, "symmetry": "Bu (⊥ b)", "relative_intensity": 12, "raman_active": false, "kinetic_energy": "H 92%", "motion": "bends HSeO₃ groups"}, {"frequency_cm-1": 769, "symmetry": "Bg", "relative_intensity": null, "raman_active": true, "kinetic_energy": "H 63%, O 32%", "motion": "bends HSeO₃ groups"}, {"frequency_cm-1": 773, "symmetry": "Ag", "relative_intensity": null, "raman_active": true, "kinetic_energy": "H 86%", "motion": "bends HSeO₃ groups"}, {"frequency_cm-1": 789, "symmetry": "Bg", "relative_intensity": null, "raman_active": true, "kinetic_energy": "O 85%", "motion": "stretches Se–O"}, {"frequency_cm-1": 798, "symmetry": "Au (∥ b)", "relative_intensity": 6, "raman_active": false, "kinetic_energy": "O 69%, H 23%", "motion": "stretches Se–O symmetrically"}, {"frequency_cm-1": 806, "symmetry": "Ag", "relative_intensity": null, "raman_active": true, "kinetic_energy": "O 83%", "motion": "stretches Se–O symmetrically"}, {"frequency_cm-1": 814, "symmetry": "Bu (⊥ b)", "relative_intensity": 0, "raman_active": false, "kinetic_energy": "O 88%", "motion": "stretches Se–O symmetrically"}, {"frequency_cm-1": 832, "symmetry": "Au (∥ b)", "relative_intensity": 0, "raman_active": false, "kinetic_energy": "O 60%, H 27%", "motion": "stretches Se–O antisymmetrically"}, {"frequency_cm-1": 1214, "symmetry": "Bu (⊥ b)", "relative_intensity": 3, "raman_active": false, "kinetic_energy": "H 93%", "motion": "bends HSeO₃ groups"}, {"frequency_cm-1": 1215, "symmetry": "Au (∥ b)", "relative_intensity": 0, "raman_active": false, "kinetic_energy": "H 93%", "motion": "bends HSeO₃ groups"}, {"frequency_cm-1": 1232, "symmetry": "Bg", "relative_intensity": null, "raman_active": true, "kinetic_energy": "H 93%", "motion": "bends HSeO₃ groups"}, {"frequency_cm-1": 1234, "symmetry": "Ag", "relative_intensity": null, "raman_active": true, "kinetic_energy": "H 93%", "motion": "bends HSeO₃ groups"}, {"frequency_cm-1": 3104, "symmetry": "Bg", "relative_intensity": null, "raman_active": true, "kinetic_energy": "H 94%", "motion": "stretches O–H"}, {"frequency_cm-1": 3105, "symmetry": "Ag", "relative_intensity": null, "raman_active": true, "kinetic_energy": "H 94%", "motion": "stretches O–H"}, {"frequency_cm-1": 3137, "symmetry": "Au (∥ b)", "relative_intensity": 26, "raman_active": false, "kinetic_energy": "H 94%", "motion": "stretches O–H"}, {"frequency_cm-1": 3137, "symmetry": "Bu (⊥ b)", "relative_intensity": 100, "raman_active": false, "kinetic_energy": "H 94%", "motion": "stretches O–H"}]}, "structure": {"cell": {"a": 6.489, "b": 6.264, "c": 10.732, "beta": 103.35}, "sites": [["Rb", "2e", 0, 0.167, 0.25], ["Zn", "2f", 0.5, 0.5521, 0.25], ["H", "4g", 0.0667, 0.3421, 0.59], ["Se", "4g", 0.295, 0.3157, 0.9869], ["Br", "2f", 0.5, 0.9436, 0.25], ["O", "4g", 0.035, 0.2203, 0.9239], ["O", "4g", 0.2464, 0.4534, 0.1145], ["O", "4g", 0.3133, 0.4879, 0.3827]], "relaxed_in": "r²SCAN", "starting_structure": "a calculated one from the Materials Project"}, "ground_state": {"method": "r²SCAN", "program": "dft", "energy_above_hull_meV_per_atom": 0, "magnetic_order": "none"}, "notes_on_the_results": {"notes": ["The Born charges, as means over directions and each element's atoms, are 1.29 for Rb, 2.34 for Zn, 0.66 for H, 2.64 for Se, −1.11 for Br and −1.52 for O. A line's dipole needn't follow from the mean Born charges, since their principal values run from 1.97 to 2.93 for Zn, from 0.14 to 1.52 for H, from 1.64 to 3.36 for Se, from −1.48 to −0.77 for Br and from −2.62 to −0.68 for O."]}, "run_times": {"this_property": ["r²SCAN DFPT Γ-point phonons, permittivity and Born charges with their ground state (26 atoms, 24 k-points, further k-points of its own for the field's response): 49 s on 16 vCPUs (Intel Xeon)."]}}